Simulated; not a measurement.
{"formula": "ScRh6Al5", "space_group": "Cmmm", "property": "relaxed structure and formation energy", "method": {"name": "r²SCAN", "program": "dft", "known_error": "On alloys and other crystals with few anions or none in our tests, it missed measured formation enthalpies by 0.05 eV per atom and volumes by 1.5% on average. Its competing phases and elements may have used any of our builds. Put on one zero, their energies agreed within 0.13 meV per atom in nine of ten, but about one magnetic run in fifty ended in another state."}, "notes": ["A learned potential took the relaxation's first steps, and DFT finished it. No distortion of lower symmetry was looked for, except any that an order of spins or orbitals brings, so the crystal may be unstable against one.", "The hull is built from a list of measured and predicted phases of these elements, in the same method. Most of those were relaxed by a learned potential and then loosely by DFT, which in a few left the potential's cell as it was.", "In our tests the cohesive energies of 22 transition metals missed by 0.4 eV per atom on average, and a compound carries its elements' errors in proportion.", "The states at the Fermi level are averaged over about 0.1 eV.", "A label such as Rh1 counts that element's sites, in the structure's order.", "The formation energy is relative to hcp Sc (ferromagnetic in r²SCAN, unlike the real metal; the moments lower that metal by about 40 meV per Sc atom), fcc Rh and fcc Al.", "Our list of phases has no other structure of this formula, so none was compared."], "values": {"formation_energy_eV_per_atom": -1.16, "energy_above_hull_meV_per_atom": 5, "cohesive_energy_eV_per_atom": 5.71, "band_gap_eV": 0.0, "states_at_fermi_level_per_eV_per_atom": 0.23, "unenhanced_sommerfeld_coefficient_mJ_per_K2_per_mol_of_atoms": 0.55, "density_g_per_cm3": 8.04, "volume_Å3_per_atom": 13.72, "magnetic_order": "none", "dimensions_of_bonding": 3, "is_polar": false, "nearest_neighbours_Å": {"Rh–Al": 2.57, "Sc–Rh": 2.65}, "neighbours": {"Sc": "8 Rh (4 at 2.65 and 4 at 2.66 Å) and 6 Al at 3.02 Å", "Rh1": "6 Al (2 at 2.57, 2 at 2.58 and 2 at 2.66 Å), 2 Sc at 2.65 Å and 6 Rh (1 at 2.91, 4 at 3.04 and 1 at 3.14 Å)", "Rh2": "7 Al at 2.57 to 2.63 Å, 1 Sc at 2.66 Å and 6 Rh at 2.95 to 3.08 Å", "Al1": "8 Rh (4 at 2.58 and 4 at 2.63 Å), 4 Al at 3.00 Å and 2 Sc at 3.02 Å", "Al2": "8 Rh (2 at 2.58, 4 at 2.63 and 2 at 2.66 Å), 4 Al (2 at 2.99 and 2 at 3.02 Å) and 2 Sc at 3.02 Å", "Al3": "8 Rh (4 at 2.57 and 4 at 2.60 Å) and 6 Al (2 at 3.00, 2 at 3.02 and 2 at 3.03 Å)"}, "lowest_mixture_of_other_formulas": [{"formula": "RhAl", "space_group": "Pm-3m", "share_of_atoms": 0.667, "formation_energy_eV_per_atom": -1.167, "structure_is_from": "the Materials Project"}, {"formula": "ScRh2Al", "space_group": "Fm-3m", "share_of_atoms": 0.333, "formation_energy_eV_per_atom": -1.161, "structure_is_from": "the Materials Project"}], "energy_above_that_mixture_meV_per_atom": 5}, "structure": {"cell": {"a": 4.261, "b": 12.781, "c": 6.047}, "sites": [["Sc", "2a", 0, 0, 0], ["Rh", "4l", 0, 0.5, 0.2594], ["Rh", "8n", 0, 0.1699, 0.2548], ["Al", "2d", 0, 0, 0.5], ["Al", "4i", 0, 0.3321, 0], ["Al", "4j", 0, 0.3344, 0.5]], "relaxed_in": "r²SCAN", "before_relaxation": {"source": "a calculated one from the Alexandria database", "space_group": "Cmmm", "cell": {"a": 4.282, "b": 12.863, "c": 6.123}, "sites": [["Sc", "2a", 0, 0, 0], ["Rh", "4l", 0, 0.5, 0.2602], ["Rh", "8n", 0, 0.17, 0.2548], ["Al", "2d", 0, 0, 0.5], ["Al", "4i", 0, 0.3327, 0], ["Al", "4j", 0, 0.3345, 0.5]]}}, "notes_on_the_results": {"notes": ["The relaxed crystal is itself among the listed phases, one from Alexandria.", "No lower state came from starting with parallel spins."]}, "run_times": {"relaxation_and_ground_state": ["The learned potential PET-MAD, first guess at the structure, which DFT may not use (12 atoms): 10 s on 4 vCPUs (Intel Xeon).", "r²SCAN single point, 5 runs (12 atoms): from 11 s (192 k-points, light settings) to 28 s (540 k-points) on 4 vCPUs (AMD EPYC), summing to 82 s.", "r²SCAN relaxation (12 atoms, 216 k-points, 5 steps): 11 s on 16 vCPUs (AMD EPYC).", "r²SCAN single point with band energies (12 atoms, 270 k-points, bands at 220 k-points): 12 s on 16 vCPUs (AMD EPYC).", "Together these used 12 vCPU-minutes."]}}